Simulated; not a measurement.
{"formula": "BaVN3", "space_group": "Cmcm", "property": "phonon spectrum", "method": {"name": "harmonic phonons by finite displacements in r²SCAN", "program": "Our DFT code for the forces and phonopy 4.13 for the interpolation, with our own scripts for the force constants and sums", "known_error": "In our tests of r²SCAN, 11 of 136 crystals with a measured structure had an imaginary mode, and in 7 crystals whose lowest mode was at 20i to 73i cm⁻¹, VASP's lay within 9 cm⁻¹ of it."}, "notes": ["The force constants are from frozen waves at 6 distinct wavevectors, on a superlattice that is at least 8 Å across.", "The electrons are smeared by 0.15 eV, which weakens any anomaly that comes from the Fermi surface.", "The zone's boundary is listed only where a wave doubles the cell.", "In a metal an imaginary mode can depend on the functional: in our test on a compound without moments, one of about 70i cm⁻¹ in r²SCAN was a real 75 in PBEsol.", "The k-points can move a metal's low modes far: in our tests a denser mesh raised one by half in one metal, and made a large imaginary one real in another.", "The dispersion's lines are in the reciprocal axes of the conventional cell, and run from Γ up to the wave that doubles the primitive cell. A point with * is interpolated, which is least sure for the lowest branches, and can make a real mode imaginary. On a superlattice under 10 Å across, a low mode with * can be off by half or more, as one was in our test of HfVGe.", "A negative frequency is an imaginary one.", "Wavevectors q are in the reciprocal axes of the conventional cell. After ≡ comes the shortest equivalent one."], "caution": "Some of these results are doubtful; see the notes after them.", "values": {"has_imaginary_modes": true, "most_imaginary_frequency_cm-1": -377, "most_imaginary_at": "Γ", "highest_frequency_cm-1": 1182, "optical_frequencies_at_gamma_cm-1": [-377, -320, 51, 70, 88, 95, 103, 131, 147, 150, 167, 219, 248, 256, 269, 311, 401, 416, 455, 524, 569, 598, 654, 657, 940, 1143, 1146], "frequencies_at_zone_boundary_cm-1": {"q = (1, 0, 0) ≡ (0, 1, 0)": [-354, -329, 42, 50, 56, 65, 76, 98, 101, 107, 137, 149, 153, 173, 219, 242, 257, 294, 313, 375, 400, 452, 550, 571, 598, 656, 657, 944, 1128, 1149], "q = (0, 0, 1/2)": [-345, -345, 62, 62, 77, 77, 89, 89, 103, 103, 156, 156, 218, 218, 251, 251, 286, 286, 347, 347, 427, 427, 554, 554, 656, 656, 878, 878, 1132, 1132], "q = (1, 0, 1/2) ≡ (0, 1, 1/2)": [-343, -343, 63, 63, 84, 84, 100, 100, 110, 110, 142, 142, 214, 214, 272, 272, 283, 283, 346, 346, 395, 395, 569, 569, 657, 657, 871, 871, 1135, 1135], "q = (1/2, 1/2, 0)": [-187, 64, 80, 81, 84, 94, 103, 103, 124, 171, 177, 211, 253, 256, 291, 316, 331, 358, 390, 406, 415, 439, 496, 508, 627, 653, 705, 857, 1163, 1182], "q = (1/2, 1/2, 1/2)": [79, 79, 86, 86, 89, 89, 139, 139, 183, 183, 244, 244, 267, 267, 276, 276, 345, 345, 393, 393, 423, 423, 500, 500, 657, 657, 815, 815, 1170, 1170]}, "dispersion_cm-1": {"(ζ, 0, 0)": {"ζ = 0": [-377, -320, 0, 0, 0, 51, 70, 88, 95, 103, 131, 147, 150, 167, 219, 248, 256, 269, 311, 401, 416, 455, 524, 569, 598, 654, 657, 940, 1143, 1146], "ζ = 1/2*": [-186, 60, 79, 82, 82, 95, 103, 104, 124, 172, 173, 208, 256, 262, 286, 317, 330, 359, 390, 406, 415, 439, 495, 509, 627, 653, 705, 857, 1163, 1182], "ζ = 1": [-354, -329, 42, 50, 56, 65, 76, 98, 101, 107, 137, 149, 153, 173, 219, 242, 257, 294, 313, 375, 400, 452, 550, 571, 598, 656, 657, 944, 1128, 1149]}, "(0, ζ, 0)": {"ζ = 0": [-377, -320, 0, 0, 0, 51, 70, 88, 95, 103, 131, 147, 150, 167, 219, 248, 256, 269, 311, 401, 416, 455, 524, 569, 598, 654, 657, 940, 1143, 1146], "ζ = 1/2*": [-367, -323, 33, 35, 52, 67, 69, 83, 98, 100, 133, 150, 154, 170, 219, 245, 256, 289, 301, 391, 408, 454, 537, 571, 598, 655, 657, 942, 1135, 1149], "ζ = 1": [-354, -329, 42, 50, 56, 65, 76, 98, 101, 107, 137, 149, 153, 173, 219, 242, 257, 294, 313, 375, 400, 452, 550, 571, 598, 656, 657, 944, 1128, 1149]}, "(0, 0, ζ)": {"ζ = 0": [-377, -320, 0, 0, 0, 51, 70, 88, 95, 103, 131, 147, 150, 167, 219, 248, 256, 269, 311, 401, 416, 455, 524, 569, 598, 654, 657, 940, 1143, 1146], "ζ = 1/4*": [-367, -326, 38, 38, 69, 70, 89, 96, 97, 119, 148, 154, 176, 187, 240, 254, 265, 296, 340, 362, 387, 458, 542, 562, 654, 657, 709, 942, 1138, 1139], "ζ = 1/2": [-345, -345, 62, 62, 77, 77, 89, 89, 103, 103, 156, 156, 218, 218, 251, 251, 286, 286, 347, 347, 427, 427, 554, 554, 656, 656, 878, 878, 1132, 1132]}}, "density_of_states": {"bin_width_cm-1": 100, "percent_of_modes": [20, 16, 15, 13, 5, 6, 8, 1, 3, 1, 0, 7], "percent_imaginary": 5.1}, "mean_frequency_cm-1": null, "zero_point_energy_meV_per_atom": null, "vibrational_entropy_J_per_K_mol_atoms": null, "isochoric_heat_capacity_J_per_K_mol_atoms": null}, "structure": {"cell": {"a": 4.227, "b": 12.788, "c": 5.774}, "sites": [["Ba", "4c", 0, 0.363, 0.25], ["V", "4c", 0, 0.0862, 0.25], ["N", "4a", 0, 0, 0], ["N", "8g", 0.1571, 0.6711, 0.25]], "relaxed_in": "r²SCAN", "starting_structure": "a calculated one from the Open Quantum Materials Database"}, "ground_state": {"method": "r²SCAN", "program": "our DFT code", "energy_above_hull_meV_per_atom": 65, "magnetic_order": "none"}, "notes_on_the_results": {"notes": ["The imaginary modes weren't calculated again with more k-points, although too few can make one where the bands are steep.", "There are imaginary modes at 5 of the 6 wavevectors that were calculated. The lowest calculated mode is 377i cm⁻¹ at Γ. It has 100% of its kinetic energy on N, and moves the atoms mostly along b. N moves furthest. So the crystal, as calculated, would distort at 0 K.", "The sums over the modes don't count as values, since they need every mode to be real. With every imaginary mode, which is 5.1% of all, taken as a real one of the same size, the sums over the zone give a mean frequency of 365 cm⁻¹, a zero-point energy of 68.0 meV per atom, and at 298 K an entropy of 23.3 and a heat capacity of 18.9 J/(K·mol of atoms). The lowest gap in the spectrum runs from 459 to 495 cm⁻¹.", "It's calculated as a metal, without LO–TO splitting, so if the real crystal has a gap, the top of each band of modes may be too low.", "The remaining notes are on the crystal's structure and ground state.", "The ground state's bands, in r²SCAN, touch or overlap only slightly, and that functional can close a real gap."]}, "run_times": {"this_property": ["Our DFT code, r²SCAN single point (10 atoms, 384 k-points): 24 s on 4 vCPUs (Intel Xeon).", "Our DFT code, r²SCAN single point, 47 runs: from 10 s (10 atoms, 384 k-points) to 2.7 min (20 atoms, 192 k-points) on 16 vCPUs, summing to 33 min.", "phonopy, phonon spectrum and thermal properties from given force constants (10 atoms): 1 s on 4 vCPUs (AMD EPYC).", "phonopy, phonon density of states from given force constants (10 atoms): 1 s on 4 vCPUs (AMD EPYC).", "phonopy, phonon dispersion from given force constants (10 atoms): 1 s on 4 vCPUs (AMD EPYC).", "Together these used 8.8 vCPU-hours."]}}